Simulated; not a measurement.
{"formula": "GaIrS3", "space_group": "P2_1/m", "property": "effective masses", "method": {"name": "r²SCAN+rVV10 without spin–orbit coupling or phonons, as the bare bands' conductivity masses, averaged over each edge's carriers at 300 K", "program": "The DFT code and BoltzTraP2 26.3.1", "known_error": "In our tests against HSE06 with spin–orbit coupling, r²SCAN's mean masses were 8% off for the electrons of 12 semiconductors and 13% off for the holes of nine, which were mostly too light."}, "notes": ["The layers lie in the ab plane.", "A carrier's mass is the harmonic mean over directions.", "The distance to the next band is the least at one k-point, among the states within 0.1 eV of the edge.", "Coordinates of k are in the reciprocal axes of the conventional cell.", "The remaining notes are on the crystal's structure and ground state.", "The gap in r²SCAN+rVV10 is typically 20 to 30% too narrow, by our tests."], "values": {"electron_mass_mₑ": 1.1, "electron_masses_by_direction_mₑ": {"along b": 0.6, "at 3° from the normal to the bc plane": 1.6, "at 3° from c": 2.9}, "electron_mass_within_layers_mₑ": 0.87, "electron_density_of_states_mass_mₑ": 1.5, "effective_density_of_conduction_states_at_300_K_per_cm3": 4.7e+19, "conduction_bottom_at": "Γ", "distance_to_the_next_conduction_band_eV": 0.8, "hole_mass_mₑ": 1.3, "hole_masses_by_direction_mₑ": {"at 14° from a": 1.0, "at 14° from the normal to the ab plane": 1.4, "along b": 1.6}, "hole_mass_within_layers_mₑ": 1.3, "hole_density_of_states_mass_mₑ": 1.4, "effective_density_of_valence_states_at_300_K_per_cm3": 4.2e+19, "valence_top_at": "zone-boundary point k = (0.5, 0, −0.5)", "distance_to_the_next_valence_band_eV": 0.47}, "structure": {"cell": {"a": 6.079, "b": 3.608, "c": 9.215, "beta": 97.86}, "sites": [["Ga", "2e", 0.0214, 0.25, 0.2552], ["Ir", "2e", 0.4586, 0.25, 0.8302], ["S", "2e", 0.146, 0.25, 0.6498], ["S", "2e", 0.3902, 0.25, 0.2928], ["S", "2e", 0.7091, 0.25, 0.0559]], "relaxed_in": "r²SCAN+rVV10", "starting_structure": "a calculated one from the Alexandria database"}, "ground_state": {"method": "r²SCAN+rVV10", "program": "dft", "energy_above_hull_meV_per_atom": 90, "magnetic_order": "none"}, "run_times": {"this_property": ["r²SCAN+rVV10 single point with band energies, 5 runs (10 atoms, 48 k-points): from 7 s (bands at 77 k-points) to 13 s (bands at 256 k-points) on 16 vCPUs (AMD EPYC), summing to 50 s.", "BoltzTraP2, band interpolation and Boltzmann transport (10 atoms, 4 bands, 586 irreducible k-points): 5 s on 4 vCPUs (Intel Xeon).", "Together these used 14 vCPU-minutes."]}}